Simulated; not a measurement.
{"material": "amorphous SiO₂/largely crystalline HfO₂ with an oxide layer of 75% Ga and 25% Te", "family": "dipole layers between amorphous silica and largely crystalline hafnia", "design": {"dopant": "Te", "codopant": "Ga", "share": 75}, "added_cations_1e14_per_cm2": {"Ga": 5.44, "Te": 1.81}, "method": "Learned potentials made this structure. NEP89 quenched the two films, and PET-MAD relaxed them, and then, with every mass set to 25 u, melted the middle of the stack at 5000 K, held it at 3200 K for 4.5 ps, cooled it to 1400 K in 9 ps and then to 100 K, and relaxed it. r²SCAN at 500 eV (PAW, Γ point, dipole correction) then relaxed it for up to 12 steps, towards 0.12 eV/Å. Atoms tagged 0 stayed where the potentials put them, and those tagged 2 moved as one body. The undoped stacks' and crystalline oxides' values were calculated beforehand in the DFT code, with the same PAW files. A threshold shift is the vacuum step of a blank, which is the same stack with a layer of HfO₂, less this stack's.", "check_against_measurements": "This method missed its check: for six elements, differences between mean shifts were 0.32 V off, where 0.25 was allowed and predicting no change gives 0.44. That supports a large change's direction, and not its size. The other quantities are unchecked. No measured shift was compared for Ga. No measured shift was compared for Te.", "limits": "There is no silicon channel, gate metal or fixed charge, and the layer was put at the interface by hand. The potentials have no explicit long-range electrostatics. PET-MAD's energies favour large dipoles more than r²SCAN's do, so it probably exaggerates differences between layers. The slab's free faces can set its gap. The melt's height is fixed by an assumed volume for each oxide, which the added thickness mostly repeats.", "note": "This is one small glass. Its step scatters from glass to glass by 0.6 to 1.2 V, depending on the layer, so only the mean of many is a prediction. A state's shares are as the DFT code divides it among the atoms, and another division would give other shares.", "zero_of_the_shifts": "The blank only adds HfO₂ to HfO₂, which should shift nothing, yet its vacuum step lies 0.26 ± 0.05 V from that of the stack with no layer, for an unknown cause. So the zero of these shifts is unsure by about that much, and those from the blank were mostly more negative than the measured ones. This layer's mean shift is negative from the blank and positive from the stack with no layer, so the calculation doesn't show which way it moves a threshold.", "threshold_shift_of_all_cells_V": {"mean": -0.071, "standard_error": 0.067, "cells": 128, "mean_from_the_stack_with_no_layer": 0.193}, "r2SCAN": {"vacuum_step_hafnia_less_silica_eV": -0.923, "slab_gap_eV": 3.81, "highest_filled_state_shares": {"O": 0.96, "Si": 0.0, "Hf": 0.04, "Ga": 0.0, "Te": 0.0}, "lowest_empty_state_shares": {"O": 0.5, "Si": 0.01, "Hf": 0.19, "Ga": 0.14, "Te": 0.15}, "threshold_shift_V": -0.779, "largest_force_left_eV_per_angstrom": 0.079, "dopants": {"Ga": {"effective_coordination_number": 3.91, "oxygen_bond_angstrom": 1.856, "share_of_its_oxygens_on_Si": 0.25, "share_of_its_oxygens_on_Hf": 0.7}, "Te": {"effective_coordination_number": 3.19, "oxygen_bond_angstrom": 1.926, "share_of_its_oxygens_on_Si": 0.14, "share_of_its_oxygens_on_Hf": 0.86}}, "Si_O_Si_bridges": 44, "oxygens_on_one_Si": 8, "O_O_bonds": 0}, "structure_from_the_learned_potentials": {"cell_angstrom": [10.5, 10.5, 29.0], "elements": "O O O O O Si Si Si Si O Si Si O O O O O O O O Si Si O O Si Si O O O O Si O O Si Si O O Si O O Si Si Si Si O Si O O O O O O Si Si O O O Si O O O O O Si O O O O O Si O O Hf O Hf Hf Hf Hf O O O O O O O O O O O Hf O O O O O O O O O O O O O O Hf Hf Hf O O O O O Hf Hf Hf O O O O O Hf Hf Hf Hf Hf Hf O Hf O Hf Hf O O O O O Hf Hf O O Hf O O O O Ga O Ga O O O O O Ga Te O Ga Ga O O O O Ga O Te", "tags": "011010011110010011100101011000111100001111111011100001110000000000111001221111211121211221222121121212211212212121211212122122221122111121222112111111111111111111111", "positions_angstrom": [[1.5, 6.109, 8.773], [9.451, 3.709, 13.306], [0.027, 0.562, 12.218], [9.453, 1.032, 5.446], [10.342, 7.874, 12.978], [4.208, 8.184, 6.451], [9.647, 2.476, 6.241], [9.687, 7.074, 11.769], [1.069, 0.816, 13.447], [3.824, 9.264, 10.748], [8.159, 4.695, 9.586], [3.072, 6.487, 8.639], [7.533, 4.379, 8.142], [10.356, 5.588, 11.803], [8.498, 3.562, 5.827], [2.8, 2.696, 7.765], [2.478, 1.763, 10.134], [0.952, 3.323, 11.5], [2.94, 7.606, 12.611], [9.347, 2.106, 7.804], [7.524, 4.675, 6.556], [10.021, 4.014, 11.775], [7.769, 8.031, 7.885], [3.723, 3.487, 11.962], [6.704, 9.218, 7.914], [0.012, 6.635, 9.046], [8.062, 6.725, 12.07], [3.265, 4.152, 5.681], [8.193, 6.123, 6.171], [9.105, 8.671, 5.645], [2.403, 2.565, 11.555], [5.878, 2.314, 13.175], [9.258, 0.457, 9.929], [6.565, 0.998, 12.537], [9.963, 10.041, 5.957], [0.976, 9.902, 5.438], [5.645, 8.907, 6.729], [2.952, 1.328, 8.63], [5.665, 0.482, 11.307], [2.358, 1.522, 12.779], [6.548, 6.156, 11.647], [3.915, 7.737, 11.348], [9.106, 0.283, 11.521], [4.942, 3.674, 13.07], [9.543, 5.388, 9.202], [2.338, 2.895, 6.208], [8.452, 9.37, 11.978], [3.57, 6.685, 10.162], [6.901, 5.52, 10.208], [3.351, 7.867, 7.804], [0.69, 3.065, 6.076], [9.98, 10.101, 7.579], [4.397, 5.188, 6.319], [4.957, 10.21, 10.069], [5.962, 9.175, 9.348], [4.591, 3.813, 14.63], [5.934, 4.643, 6.116], [2.359, 10.478, 6.053], [3.961, 5.355, 7.887], [3.424, 9.337, 5.631], [2.252, 0.192, 7.685], [2.692, 1.472, 5.458], [4.458, 0.77, 8.893], [8.807, 7.499, 6.778], [10.143, 7.243, 7.641], [4.354, 6.725, 5.704], [10.171, 7.627, 10.301], [8.77, 3.683, 10.743], [5.938, 4.913, 12.563], [9.003, 0.622, 8.361], [7.481, 0.161, 7.931], [1.507, 9.954, 14.17], [3.804, 5.041, 23.133], [4.954, 3.29, 23.558], [7.573, 8.462, 19.437], [8.768, 2.976, 17.264], [10.419, 0.396, 16.14], [9.239, 7.745, 16.156], [10.204, 3.299, 23.562], [1.933, 0.514, 17.079], [1.291, 6.798, 19.825], [4.696, 8.211, 17.84], [2.512, 3.297, 23.509], [10.229, 9.144, 17.342], [5.274, 5.041, 21.744], [7.954, 1.932, 18.812], [4.848, 6.398, 15.591], [5.273, 8.543, 21.742], [10.2, 10.298, 23.557], [6.215, 1.051, 15.784], [7.758, 10.297, 23.508], [7.8, 8.546, 21.55], [5.275, 1.544, 21.739], [3.877, 0.931, 18.834], [2.509, 10.294, 23.505], [1.61, 7.566, 15.314], [5.721, 5.302, 17.746], [2.553, 1.549, 21.55], [2.352, 8.724, 18.441], [2.551, 8.548, 21.545], [6.512, 6.771, 19.896], [4.951, 10.293, 23.555], [4.949, 6.791, 23.557], [5.71, 2.602, 17.014], [4.317, 4.202, 16.589], [1.139, 10.299, 22.032], [1.964, 1.881, 18.624], [7.802, 5.045, 21.552], [10.2, 6.796, 23.558], [4.408, 0.26, 15.57], [7.757, 6.8, 23.508], [2.981, 6.093, 17.653], [6.392, 3.293, 22.032], [9.564, 1.263, 19.834], [1.142, 3.3, 22.034], [0.93, 0.097, 19.872], [0.017, 4.039, 17.329], [7.804, 1.549, 21.551], [9.078, 9.864, 19.6], [7.761, 3.297, 23.509], [10.252, 5.365, 19.052], [3.802, 8.542, 23.13], [9.052, 8.546, 23.136], [3.807, 10.102, 17.311], [6.388, 6.793, 22.033], [9.055, 5.046, 23.136], [2.508, 6.798, 23.501], [3.807, 1.543, 23.133], [9.306, 7.248, 19.53], [5.899, 1.471, 19.029], [6.39, 10.294, 22.032], [0.023, 8.548, 21.746], [9.826, 5.9, 15.073], [6.44, 10.204, 19.938], [9.362, 9.487, 15.06], [0.632, 3.139, 19.834], [9.056, 1.548, 23.137], [0.325, 8.677, 19.179], [0.025, 1.552, 21.746], [2.553, 5.043, 21.548], [1.137, 6.797, 22.029], [7.561, 7.759, 17.414], [6.05, 0.063, 17.46], [0.023, 5.047, 21.744], [6.053, 3.346, 19.897], [1.534, 8.23, 13.59], [8.43, 4.61, 18.699], [8.067, 9.07, 13.749], [2.998, 3.254, 17.74], [8.035, 1.398, 12.029], [0.055, 6.534, 17.417], [7.739, 7.559, 14.752], [5.484, 7.365, 11.731], [6.711, 4.98, 19.32], [3.313, 7.223, 19.129], [10.314, 1.57, 17.913], [5.888, 7.018, 16.98], [3.074, 6.664, 15.722], [2.413, 4.909, 15.53], [6.748, 0.012, 13.87], [7.924, 4.032, 15.742], [0.408, 1.64, 14.675], [0.763, 5.26, 16.165], [8.402, 1.32, 16.118], [8.334, 5.019, 14.22]]}, "structure_after_r2SCAN": {"cell_angstrom": [10.5, 10.5, 29.0], "elements": "O O O O O Si Si Si Si O Si Si O O O O O O O O Si Si O O Si Si O O O O Si O O Si Si O O Si O O Si Si Si Si O Si O O O O O O Si Si O O O Si O O O O O Si O O O O O Si O O Hf O Hf Hf Hf Hf O O O O O O O O O O O Hf O O O O O O O O O O O O O O Hf Hf Hf O O O O O Hf Hf Hf O O O O O Hf Hf Hf Hf Hf Hf O Hf O Hf Hf O O O O O Hf Hf O O Hf O O O O Ga O Ga O O O O O Ga Te O Ga Ga O O O O Ga O Te", "tags": "011010011110010011100101011000111100001111111011100001110000000000111001221111211121211221222121121212211212212121211212122122221122111121222112111111111111111111111", "positions_angstrom": [[1.5, 6.109, 8.773], [9.369, 3.648, 13.272], [-0.005, 0.469, 12.183], [9.453, 1.032, 5.446], [10.267, 7.848, 12.949], [4.208, 8.184, 6.451], [9.647, 2.476, 6.241], [9.637, 7.029, 11.748], [0.982, 0.798, 13.433], [3.796, 9.285, 10.726], [8.126, 4.723, 9.58], [3.072, 6.487, 8.639], [7.533, 4.379, 8.142], [10.304, 5.543, 11.804], [8.498, 3.562, 5.827], [2.8, 2.696, 7.765], [2.416, 1.705, 10.119], [0.859, 3.251, 11.466], [2.887, 7.654, 12.589], [9.347, 2.106, 7.804], [7.524, 4.675, 6.556], [9.949, 3.975, 11.757], [7.769, 8.031, 7.885], [3.632, 3.45, 11.886], [6.704, 9.218, 7.914], [0.005, 6.62, 9.041], [8.01, 6.689, 12.033], [3.265, 4.152, 5.681], [8.193, 6.123, 6.171], [9.105, 8.671, 5.645], [2.32, 2.512, 11.531], [5.853, 2.357, 13.068], [9.243, 0.466, 9.923], [6.525, 1.016, 12.48], [9.963, 10.041, 5.957], [0.976, 9.902, 5.438], [5.645, 8.907, 6.729], [2.952, 1.328, 8.63], [5.666, 0.514, 11.228], [2.284, 1.486, 12.773], [6.477, 6.173, 11.598], [3.88, 7.767, 11.34], [9.063, 0.237, 11.503], [4.851, 3.667, 12.979], [9.538, 5.369, 9.2], [2.338, 2.895, 6.208], [8.359, 9.333, 11.895], [3.564, 6.694, 10.162], [6.853, 5.57, 10.149], [3.351, 7.867, 7.804], [0.69, 3.065, 6.076], [9.98, 10.101, 7.579], [4.397, 5.188, 6.319], [4.947, 10.198, 10.042], [5.949, 9.153, 9.337], [4.466, 3.758, 14.527], [5.934, 4.643, 6.116], [2.359, 10.478, 6.053], [3.961, 5.355, 7.887], [3.424, 9.337, 5.631], [2.252, 0.192, 7.685], [2.692, 1.472, 5.458], [4.458, 0.77, 8.893], [8.807, 7.499, 6.778], [10.143, 7.243, 7.641], [4.354, 6.725, 5.704], [10.143, 7.597, 10.295], [8.678, 3.69, 10.734], [5.804, 4.928, 12.456], [9.003, 0.622, 8.361], [7.481, 0.161, 7.931], [1.355, 9.936, 14.207], [3.584, 4.912, 22.978], [4.734, 3.161, 23.403], [7.37, 8.357, 19.288], [8.615, 2.861, 17.141], [10.274, 0.286, 16.011], [9.06, 7.659, 16.017], [9.984, 3.171, 23.407], [1.768, 0.39, 16.965], [1.108, 6.665, 19.667], [4.522, 8.087, 17.719], [2.292, 3.168, 23.353], [10.051, 9.041, 17.2], [5.055, 4.912, 21.589], [7.77, 1.818, 18.667], [4.704, 6.341, 15.427], [5.054, 8.414, 21.586], [9.981, 10.17, 23.402], [6.048, 0.953, 15.682], [7.539, 10.168, 23.352], [7.581, 8.418, 21.395], [5.055, 1.415, 21.584], [3.702, 0.803, 18.698], [2.29, 10.165, 23.349], [1.485, 7.485, 15.226], [5.543, 5.185, 17.601], [2.334, 1.42, 21.394], [2.169, 8.578, 18.294], [2.332, 8.419, 21.39], [6.305, 6.653, 19.738], [4.732, 10.164, 23.399], [4.729, 6.662, 23.401], [5.499, 2.486, 16.903], [4.127, 4.087, 16.489], [0.92, 10.17, 21.876], [1.794, 1.742, 18.514], [7.583, 4.916, 21.397], [9.98, 6.667, 23.403], [4.243, 0.146, 15.446], [7.538, 6.671, 23.352], [2.834, 5.951, 17.499], [6.173, 3.164, 21.877], [9.368, 1.133, 19.677], [0.923, 3.171, 21.878], [0.739, -0.041, 19.723], [-0.148, 3.956, 17.203], [7.584, 1.42, 21.396], [8.884, 9.736, 19.434], [7.542, 3.168, 23.354], [10.05, 5.265, 18.911], [3.582, 8.413, 22.975], [8.832, 8.417, 22.98], [3.627, 9.977, 17.172], [6.169, 6.664, 21.878], [8.836, 4.917, 22.981], [2.288, 6.669, 23.345], [3.588, 1.414, 22.978], [9.112, 7.121, 19.39], [5.714, 1.357, 18.894], [6.171, 10.166, 21.877], [-0.196, 8.419, 21.59], [9.638, 5.812, 14.963], [6.236, 10.08, 19.792], [9.178, 9.411, 14.933], [0.437, 2.993, 19.704], [8.836, 1.42, 22.981], [0.14, 8.544, 19.027], [-0.194, 1.423, 21.59], [2.333, 4.914, 21.392], [0.918, 6.668, 21.874], [7.387, 7.64, 17.275], [5.894, -0.055, 17.334], [-0.196, 4.918, 21.588], [5.849, 3.235, 19.746], [1.443, 8.233, 13.55], [8.239, 4.495, 18.556], [7.883, 9.004, 13.637], [2.812, 3.122, 17.616], [8.029, 1.371, 12.042], [-0.126, 6.452, 17.283], [7.554, 7.485, 14.626], [5.454, 7.414, 11.724], [6.525, 4.866, 19.183], [3.134, 7.084, 18.968], [10.145, 1.46, 17.773], [5.72, 6.902, 16.84], [2.933, 6.536, 15.553], [2.236, 4.8, 15.38], [6.602, -0.024, 13.768], [7.746, 3.917, 15.624], [0.266, 1.63, 14.615], [0.601, 5.177, 16.044], [8.224, 1.222, 15.995], [8.181, 4.902, 14.127]]}, "run_times": ["melt and quench of 2 cells with the learned potential PET-MAD, 64 runs (165 atoms): 2,039 to 6,008 s each on 4 vCPUs (AMD EPYC, Intel Xeon).", "r²SCAN relaxation, 128 runs (165 atoms): 120 to 684 s each on 16 vCPUs (AMD EPYC, Intel Xeon).", "HSE06 single point, 4 runs (165 atoms): 611 to 783 s each on 16 vCPUs (AMD EPYC)."]}